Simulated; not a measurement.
{"formula": "Ca3AlTi2Si3O14F", "space_group": "P-1", "property": "Bader charges", "method": {"name": "r²SCAN, with Bader's analysis of the density", "program": "our DFT code", "known_error": "In our tests on over 100 crystals, our DFT code's and VASP's mean charges of an element differed by 0.01 e in the median, and by about 0.3 e at most, in perchlorates, where our DFT code's match a calculation with all the electrons."}, "notes": ["Sites are numbered by element in the order of the structure's list, and are given only where an element's atoms differ by 0.05 e or more.", "A Bader charge is not an oxidation state: in a salt it's usually smaller, and in an alloy it also counts how the atoms share the space.", "Our own script averages the atoms' charges, and gives any maximum of the density on a bond between two like atoms of a non-metal or metalloid to those atoms.", "The remaining notes are on the crystal's structure and ground state.", "In a wide-gap oxide of Ti, V, Nb, Ta, Mo or W, the gap in r²SCAN is typically 0 to 15% below the measured edge of absorption, by our tests."], "values": {"mean_charges_e": {"Ca": 1.64, "Al": 2.62, "Ti": 2.4, "Si": 3.31, "O": -1.53, "F": -0.91}, "charges_of_unlike_sites_e": {"O1": -1.55, "O2": -1.53, "O3": -1.66, "O4": -1.55, "O5": -1.54, "O6": -1.66, "O7": -1.2, "O8": -1.67, "O9": -1.55, "O10": -1.66, "O11": -1.54, "O12": -1.2, "O13": -1.54, "O14": -1.53}, "mean_basin_volumes_Å3": {"Ca": 11.8, "Al": 3.2, "Ti": 6.7, "Si": 2.8, "O": 14.2, "F": 11.4}}, "structure": {"cell": {"a": 5.408, "b": 7.008, "c": 14.816, "alpha": 83.62, "beta": 87.16, "gamma": 75.75}, "sites": [["Ca", "2i", 0.1076, 0.4753, 0.7801], ["Ca", "2i", 0.226, 0.1923, 0.5578], ["Ca", "2i", 0.4466, 0.1376, 0.1091], ["Al", "1a", 0, 0, 0], ["Al", "1c", 0, 0.5, 0], ["Ti", "2i", 0.3336, 0.1652, 0.3322], ["Ti", "2i", 0.3337, 0.665, 0.3307], ["Si", "2i", 0.0885, 0.9796, 0.7778], ["Si", "2i", 0.2414, 0.6904, 0.5606], ["Si", "2i", 0.4216, 0.6439, 0.1008], ["O", "2i", 0.0186, 0.181, 0.7073], ["O", "2i", 0.0377, 0.1686, 0.4159], ["O", "2i", 0.1192, 0.0338, 0.8801], ["O", "2i", 0.1214, 0.1525, 0.2248], ["O", "2i", 0.2096, 0.6303, 0.4594], ["O", "2i", 0.2105, 0.5112, 0.0984], ["O", "2i", 0.2371, 0.438, 0.3086], ["O", "2i", 0.2903, 0.483, 0.9228], ["O", "2i", 0.3146, 0.4893, 0.631], ["O", "2i", 0.3367, 0.853, 0.0347], ["O", "2i", 0.3681, 0.84, 0.7532], ["O", "2i", 0.4297, 0.8912, 0.3542], ["O", "2i", 0.452, 0.8223, 0.5624], ["O", "2i", 0.453, 0.6993, 0.2037], ["F", "2i", 0.0863, 0.2276, 0.0239]], "relaxed_in": "r²SCAN", "starting_structure": "a calculated one from the Materials Project"}, "ground_state": {"method": "r²SCAN", "program": "our DFT code", "energy_above_hull_meV_per_atom": 4, "magnetic_order": "none"}, "run_times": {"this_property": ["Our DFT code, r²SCAN single point with Bader charges (48 atoms, 80 k-points): 38 s on 16 vCPUs (AMD EPYC)."]}}